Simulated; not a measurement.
{"film": "HfN", "face": "HfN(100)", "precursor": "Hf(N(CH3)2)4", "co_reactants": ["(CH3)3CNH2"], "about": "A calculated cycle of thermal atomic layer deposition (ALD), in growth on one face of the film itself, so it says nothing of nucleation on another material. Its values are calculated, and use a measurement only where they say so. The precursor and the process may never have been tried, and volatility wasn't calculated. * marks an adsorbed species, (g) a gas and (s) a solid. Formulas show which atoms are joined, and no multiple bonds.", "caveat": "In rev-vdW-DF2's tests of this slab with Cl, CO and an adatom, a finer k-mesh than the energies' moved an energy of adsorption by up to 0.02 eV (1.1%), a wider cell (where the site was the same) by 0.01 eV (0.6%), and more held layers by 0.07 eV (3.0%), where the percentages are of those energies' mean size. Its low work function can bring the program's warning of density in the vacuum, but 7.5 Å more vacuum moved the energies of NH₃, NH₂ and Br by at most 0.001 eV (0.1% of their binding). Vibrations are taken on a rigid slab, so by the reduced mass the stretch of a bond to one of its N, other than H's, can be a quarter or more too low.", "series": ["Thermal ALD on HfN(100) with (CH3)3CNH2, in which the metal's precursor changes", "Thermal ALD on HfN(100) from Hf(N(CH3)2)4, in which the co-reactant changes", "Thermal ALD from Hf(N(CH3)2)4 and (CH3)3CNH2, in which the film or its face changes"], "conditions": "Hf(N(CH3)2)4 at 10 Pa for 2 s, then (CH3)3CNH2 at 100 Pa for 10 s, each followed by 5 s in vacuum.", "method": {"slab": "The slab was cut from the crystal at rev-vdW-DF2's lattice (a = 4.529 Å), and is 6.9 Å thick, with its lowest 50% of atoms held and Hf and N outermost. In rev-vdW-DF2 it had the lowest surface energy of 6 endings with the film's own formula, of 6 low-index faces that aren't polar, each in its smallest cell.", "dft": "Plane-wave PAW DFT in our DFT code. Each adsorbed fragment and each step was calculated alone on a slab about 11 to 14 Å wide. Learned potentials proposed poses and paths, and rev-vdW-DF2 gave the structures and the adsorbates' harmonic vibrations. r²SCAN+rVV10, optB88-vdW and RPBE are single points on those. optB88-vdW is close kin to rev-vdW-DF2, so their agreement shows little. RPBE has no dispersion, and can leave a molecule unbound on those structures, which acts as a false barrier to its landing, so its kinetics means little for bulky precursors.", "network": "The steps were listed by rule: the loss of each ligand, the scissions of small fragments, chosen transfers of H and of ligands, and the ways to volatile products. A step outside that list may be faster. A metal complex or silane that any of our cycles doses is taken only in the pose in which it lands, even where a step makes it on the face. Some have a form that is lower by 0.2 to about 2 eV, so such a step can be far too slow. A larger ligand breaks down only by the one or two routes that a rough search with the learned potential PET-MAD found easiest, and takes H in one order. That choice matters: for one Ru precursor, adding other cycles' carbon fragments cut the growth 7 to 600 times, and the precursor's own deposition thousands of times. On a nitride the metal can also take one NH3, or a fragment of it, which may have fewer H as ligands leave. It keeps that while its other ligands leave in one assumed order. The metal and its N then join a nitride as at a kink, bare or with one adsorbed O, or in the further run with one halogen, and nitrides can grow in every run. No N bridges two adsorbed metal atoms, and the slab's own N can be bonded to, but leaves only by way of the solid. An amine or a hydrazine gives the metal N only by breaking on the face. For crowding, species with only N, H and the metal count as a co-reactant's, whichever reactant brought their N.", "rates": "Harmonic transition-state theory, on the adsorbates' own modes less a saddle's lowest, with those under 50 cm⁻¹ raised to that, and ideal gases with their full entropy. There's no tunnelling, and equivalent paths count once. Diffusion and a molecule's landing in its adsorbed state are assumed to have no barrier. An atom joins or leaves a solid, with no barrier, as a bare adatom. On a flat face a lone one usually lies well above the solid, so the last ligand may leave more easily at a real step or island. A metal atom can also do so with one of the face's O, as at a kink, and in a further run with one halogen. Either can give etching, which may or may not be real. Where DFT's layers of a compound film's own elements, or of Al or Zn, gather into islands, atoms also pass straight between those and the solids, which can speed etching as well as growth, though a step's values are a lone adatom's. Other atoms first have to leave theirs.", "simulation": "Our own mean-field rate equations, with 15 sites a nm² and nothing fitted to measurements, ran from the clean face for up to 100 cycles. Residues can go on building up for thousands, so even a growth that isn't marked as still changing may later fall, or stop. By-products never return, one with a metal, Si or B but no C or H leaves no faster than its vapour pressure in that functional allows (where it isn't also a reactant, and the calculated solids and 100 Pa of O2 can make it up; RPBE's is often many powers of ten above the others', and can give false etching), and the face keeps its structure. In a cycle, residues stay on top and block the face, and a solid that their chemical potentials favour is only noted. The precursor was also run by itself, on the steps that all its cycles on this face share, and once more with its metal's carbides, nitrides, oxides and phosphides free to grow and one atomic layer of the film within reach. Any carbon of its own can also become graphite, with no barrier, in a third such run, and in no other. In those three its own O, and its N except on a nitride, are crowded as its other fragments are. No other solid has a surface of its own, so the model can miss the growth of an oxide that ends a real window. The cycles ended sooner only where they repeated exactly, or were very slow to integrate. Any others are marked as still changing if their deposit varied by over 5% plus 0.005 atoms a nm² in the last 30, unless they swing. A swing's mean can depend on the time steps. The metal and each calculated compound of the film's two elements can grow, with no barrier to nucleation or to mixing, though a bare metal atom reaches a compound only through its pure solid, and one atomic layer of the earlier film can react in each cycle, or in the whole of a reactant's run by itself. Many windows rest on that depth. Bare foreign adatoms that are under 1e-20 a site name no solid, unless the face also holds islands of them, or bare carbon chains.", "crowding": "A fragment's binding weakens as in DFT's layers of it, or of one with the same two or more atoms other than H, and steeply beyond the densest, which a small cell can make too sharp for a large ligand. Any other, and NH3, is raised by the layer's spreading pressure times its van der Waals footprint, and if it's volatile by at most its binding. Any attraction in DFT's layers is left out, unless single atoms gather into islands. A gas with a calculated vapour pressure counts as volatile above 1e-4 Pa, a sharp switch that can itself start or stop the growth. Only this cycle's own layers lend their curves, so another cycle on this face may crowd the same fragment differently. A molecule that may lie on top of the layer takes almost no room, so one that evaporates slowly can pile up past a layer. A metal complex's saddle is raised as its reactants are, and any other by the mean of its two sides. There are no hydrogen bonds between unlike species, so NH3 and H2O are hindered too much. In 5678 of our rev-vdW-DF2 calculations of a fragment or a saddle in a layer of another, made after this rule was chosen, the mean rise was 0.52 eV, and 0.80 eV by this rule, whose mean error was 0.50 eV (77% of the rises' mean size). 40% of those layers were of O, CO, Cl or F, and 75% on pure metals. A full layer can jam, since a step's products need their whole size in it, which can give a false lack of growth. Growth can be very sensitive to those sizes: making one residue 7% smaller cut one cycle's a hundredfold, and giving fragments that differ only in H their own sizes, in place of one, moved some onsets by over 200 K, in several functionals alike. The model also assumes that H crowds only H, that bare metal atoms crowd only each other, that a co-reactant's own O, N, halogen, Si, B, Al or Zn species crowd only each other (but for O beside a halide or oxide precursor), and that all the rest crowd each other. In DFT's layers those groups do crowd each other. The assumption stands in for a real layer's defects and for reactions on top of it, so the groups' amounts can add up to more than a real face holds. One further run has a single group. Where a layer was calculated in two cells, and its lone fragment binds more strongly in the wider one than in the narrower, that gain is left out, as is any smaller repulsion."}, "checks_against_measurements": ["This model missed our pass mark against published processes (70% of each outcome right, and temperatures within 50 K, better than guessing their median and 75% in order). So did an earlier version, whose cases guided its changes. It ran at its own doses, on flat faces, and is fitted to no case, but wasn't built blind to any. Growth counted, self-limited or not, at any temperature that the paper tried, unless one foreign solid stayed favoured. The figures are rev-vdW-DF2's. Its new cases are too few for a pass. Of 6 processes that grew the metal, it grew it in 3, but all of those are just old cases with one more dose. In 6 that grew an oxide or a nitride, it grew no metal, but nothing else either. For 7 precursors, its temperatures of decomposition were a mean 219 K from the published ones (42% of the absolute temperature; +162 K with its sign), or 120 K (23%; +40 K) if their carbon can become graphite, against 85 K for guessing their median. Many of the published ones are only upper bounds, and one is disputed. On the old cases, which are no test of the changes, it grew the metal in 19 of the 24 that did (RPBE in 4, and rev-vdW-DF2 in 2 if every adsorbate crowds every other), and wrongly in 3 of the 11 that didn't. It was off by 78 K (16%; +58 K) in 18 lowest reported temperatures of growth, against 47 K for guessing, and by 267 K (50%; +255 K) in 8 of decomposition, or 126 K (24%; +37 K) with graphite, against 86 K. Temperatures outside 50 to 650 °C count as those ends, and without graphite 9 of the 15 precursors didn't decompose below 650 °C. Most of the processes that grew the metal burn the ligands of Ru, Rh or Ir, and none confirms the model's growth from a chloride, or of a silicide or an aluminide.", "The model also missed our pass mark on published processes for Co, Cu, Ni, Pt, W and four nitrides, with no silicide or aluminide among them. They were listed beforehand, but the model was then changed after runs on closely related cycles, and a few weren't calculated. In rev-vdW-DF2 it grew the metal in 13 of 15 that did (7 if every adsorbate crowds every other, and 4 in RPBE), though two of those were only a Cu precursor's own decomposition. The count stayed at 13 until more of nitrogen's steps were added, which made it 14, but that came after these results had been seen, so the gain is no test. It grew the metal in just 2 of 12 more that had been set aside as poorer tests. It grew a conducting nitride in 2 of 10 that did, and only from 450 °C. Of 28 that gave an oxide, another nitride or nothing, it wrongly grew the conductor in 11 (4 with that crowding), and nothing in 14. With O₂ or O₃ as the only co-reactant, all 12 processes of Co, Cu, Ni and W really gave oxides, but it gave the metal in 7. It was off by a mean 122 K (23% of the absolute temperature; +89 K with its sign) in 11 lowest reported temperatures of growth, most of all on the nitrides, against 79 K for guessing their median. In 11 temperatures of decomposition, many only bounds and none on Cu or Ni, it was off by 264 K (51%; +264 K), or 135 K (26%; +84 K) with graphite, against 66 K. Those figures count as 650 °C the 2 that didn't grow below that, and the 7 that didn't decompose (1 with graphite).", "Against the tabulated enthalpies of 26 whole reactions of 12 precursors (halides, carbonyls and RuO₄), for each molecule of precursor, the mean absolute error was 1.57 eV (47% of the mean size) in rev-vdW-DF2, 1.59 (47%) in r²SCAN+rVV10, 1.94 (57%) in optB88-vdW and 1.76 (52%) in RPBE. Every one was too far uphill in every method, so the methods' spread doesn't show this error. VASP repeated three of them in all but RPBE, and was a further 0.05 to 0.36 eV uphill (2% to 13% of the error). In rev-vdW-DF2, 93 differences between them of over 0.3 eV (5.1 on average) were 15% off, and 95% had the right sign. So rev-vdW-DF2 missed our pass mark (0.5 eV and 15%). For 3 that burn two precursors' ligands, the mean absolute error was 5.53 eV (8.9% of the mean size) in rev-vdW-DF2, 4.46 (7.1%) in r²SCAN+rVV10, 5.67 (9.1%) in optB88-vdW and 4.88 (7.8%) in RPBE. So rev-vdW-DF2 missed our pass mark (the same).", "Against 15 barriers of small molecules on Ru, Rh, Ir and NiAl, derived from measurements (three are those of functionals that match molecular beams, one of them RPBE), the mean absolute error was 0.41 eV (46% of the mean size) in rev-vdW-DF2, 0.50 (55%) in r²SCAN+rVV10, 0.35 (39%) in optB88-vdW and 0.16 (18%) in RPBE. On average rev-vdW-DF2 put the 7 from the gas 0.56 eV (77%) too low, the 5 splittings on the surface 0.29 eV (31%) too low and the 3 recombinations 0.28 eV (22%) too high. In rev-vdW-DF2, 29 differences between them of over 0.2 eV (0.87 on average) were 58% off, and 86% had the right sign. So rev-vdW-DF2 missed our pass mark (0.2 eV and 25%, with differences under 50% off and 85% right in sign). RPBE met it. Trends between faces are barely tested. No measured case had a halogen, a precursor or a large ligand, or was on Mo or a silicide.", "Against 9 binding energies of H, O and small molecules on Ru, Rh and Ir, derived from measurements, the mean absolute error was 0.33 eV (29% of the mean size) in rev-vdW-DF2, 0.49 (43%) in r²SCAN+rVV10, 0.33 (29%) in optB88-vdW and 0.29 (25%) in RPBE. In rev-vdW-DF2, all of them were too strong. RPBE's error is mostly that of NH₃ and two alkanes, which it binds too weakly or not at all. In rev-vdW-DF2, 7 differences between them of over 0.2 eV (0.61 on average) were 25% off, and 100% had the right sign. So rev-vdW-DF2 missed our pass mark (0.2 eV and 25%, with differences under 50% off and 85% right in sign). Trends between faces are barely tested. No measured case had a halogen, a precursor or a large ligand, or was on Mo or a compound."], "this_network": {"fragments": 108, "steps": {"with a saddle": 196, "with no saddle on their lowest proposed path": 5, "with an estimated top": 4, "left out for want of a value": 1}, "layers": 13, "left_out": ["Hf(N(CH3)2)4(NH3)* → Hf(HN(CH3)2)(N(CH3)2)3(NH2)*"]}, "how_steps_are_given": "Each functional's list is the reaction energy and the barrier (electronic, in eV), and log10 of the rate constant per second at 200, 300 and 400 °C. All are for the bare face, and count from reactants that lie apart, so crowding changes them. A rate is the constant times each reactant's coverage, and a landing's is for one site at its dose's pressure. The bonds and the prefactor are rev-vdW-DF2's, and the prefactor goes with the electronic barrier at 300 °C. The lists of fastest steps rank only scissions, chosen transfers and desorption, and not additions or most other reverse steps, which may be faster.", "cycle": {"simulation": "rev-vdW-DF2's at 400 °C", "outcome": "no growth of HfN, with solid C favoured", "route": "A closed route for one unit of film, which doesn't run at any useful rate. It's pieced together from the commonest steps in any of that simulation's cycles, with a preference for taking up a co-reactant and for ordinary by-products.", "net": {"reaction": "Hf(N(CH3)2)4(g) + 9/2 (CH3)3CNH2(g) → HfN(s) + CH3C(CH2)CH3(g) + 4 CH3NCH2(g) + 7/2 HCN(g) + 21/2 CH4(g)", "electronic energy, and free energy at 200, 300 and 400 °C with each gas at 1 bar, in eV": {"rev-vdW-DF2": [6.67, -4.2, -6.16, -8.1], "r²SCAN+rVV10": [7.47, -3.4, -5.36, -7.3], "optB88-vdW": [6.27, -4.61, -6.56, -8.5], "RPBE": [3.54, -7.33, -9.29, -11.22]}, "agreement": "The functionals agree on the sign at 300 °C, where they differ by up to 3.93 eV, or 57% of its mean size."}, "doses": [{"dose": "Hf(N(CH3)2)4", "sum": "Hf(N(CH3)2)4(g) + CHCN* → Hf* + 4 CH3NCH2(g) + HCN(g) + CH4(g)", "steps": [{"step": "Hf(N(CH3)2)4(g) → Hf(N(CH3)2)4*", "rev-vdW-DF2": [-3.17, 0.0, 3.6, 3.6, 3.6], "r²SCAN+rVV10": [-3.81, 0.0, 3.6, 3.6, 3.6], "optB88-vdW": [-3.47, 0.0, 3.6, 3.6, 3.6], "RPBE": [-0.12, 0.0, -6.0, -6.0, -6.0]}, {"step": "Hf(N(CH3)2)4* → Hf(CH3NCH2)(N(CH3)2)3* + H*", "rev-vdW-DF2": [-0.67, 0.41, 9.3, 9.8, 10.2], "r²SCAN+rVV10": [-1.0, 0.29, 10.6, 10.9, 11.1], "optB88-vdW": [-0.76, 0.42, 9.3, 9.8, 10.2], "RPBE": [-0.7, 0.45, 8.9, 9.5, 9.9], "bonds_at_the_saddle": "C–H 1.45 Å", "log10_prefactor": 13.4}, {"step": "Hf(CH3NCH2)(N(CH3)2)3* → Hf(N(CH3)2)3* + CH3NCH2*", "note": "Its lowest proposed path had no saddle. Any further barrier is the height of a pose on that path over the lowest one.", "rev-vdW-DF2": [0.69, 1.29, -0.5, 1.9, 3.5], "r²SCAN+rVV10": [0.59, 1.31, -0.6, 1.7, 3.4], "optB88-vdW": [0.59, 1.24, 0.0, 2.3, 3.9], "RPBE": [0.11, 1.24, 0.0, 2.3, 3.9], "log10_prefactor": 13.2}, {"step": "Hf(N(CH3)2)3* → Hf(N(CH3)2)2* + N(CH3)2*", "rev-vdW-DF2": [0.11, 1.05, 2.1, 4.1, 5.4], "r²SCAN+rVV10": [0.07, 1.09, 1.7, 3.7, 5.2], "optB88-vdW": [0.07, 1.04, 2.2, 4.2, 5.5], "RPBE": [0.14, 0.9, 3.7, 5.4, 6.6], "bonds_at_the_saddle": "Hf–N 3.33 Å", "log10_prefactor": 13.3}, {"step": "Hf(N(CH3)2)2* → Hf(CH3NCH2)(N(CH3)2)* + H*", "rev-vdW-DF2": [0.07, 0.58, 8.0, 8.8, 9.4], "r²SCAN+rVV10": [-0.16, 0.57, 8.0, 8.9, 9.5], "optB88-vdW": [-0.02, 0.64, 7.4, 8.3, 9.0], "RPBE": [-0.31, 0.58, 8.0, 8.8, 9.4], "bonds_at_the_saddle": "C–H 1.51 Å", "log10_prefactor": 13.9}, {"step": "Hf(CH3NCH2)(N(CH3)2)* → Hf(N(CH3)2)* + CH3NCH2*", "rev-vdW-DF2": [1.39, 1.74, -6.1, -2.9, -0.6], "r²SCAN+rVV10": [1.28, 1.81, -6.8, -3.5, -1.1], "optB88-vdW": [1.3, 1.66, -5.2, -2.2, 0.0], "RPBE": [1.39, 2.12, -10.2, -6.2, -3.5], "bonds_at_the_saddle": "Hf–N 3.47 Å", "log10_prefactor": 12.4}, {"step": "Hf(N(CH3)2)* → Hf(CH3NCH2)* + H*", "rev-vdW-DF2": [-0.14, 0.52, 8.6, 9.3, 9.8], "r²SCAN+rVV10": [-0.28, 0.58, 7.9, 8.8, 9.4], "optB88-vdW": [-0.21, 0.58, 7.9, 8.8, 9.4], "RPBE": [-0.18, 0.54, 8.3, 9.1, 9.6], "bonds_at_the_saddle": "C–H 1.49 Å", "log10_prefactor": 13.9}, {"step": "Hf(CH3NCH2)* → Hf* + CH3NCH2*", "rev-vdW-DF2": [1.23, 1.67, -4.6, -1.6, 0.6], "r²SCAN+rVV10": [1.04, 1.53, -3.1, -0.3, 1.7], "optB88-vdW": [1.09, 1.56, -3.4, -0.5, 1.5], "RPBE": [0.92, 1.55, -3.3, -0.5, 1.6], "bonds_at_the_saddle": "Hf–C 3.99 Å", "log10_prefactor": 13.1}, {"step": "N(CH3)2* → CH3NCH2* + H*", "rev-vdW-DF2": [0.17, 0.8, 4.2, 5.6, 6.5], "r²SCAN+rVV10": [-0.11, 0.85, 3.7, 5.1, 6.1], "optB88-vdW": [0.03, 0.78, 4.5, 5.8, 6.7], "RPBE": [0.11, 0.99, 2.2, 3.9, 5.1], "bonds_at_the_saddle": "C–H 2.09 Å", "log10_prefactor": 12.6}, {"step": "CH3NCH2* → CH3NCH2(g)", "times": "4", "rev-vdW-DF2": [1.97, 1.97, -3.6, 0.0, 2.5], "r²SCAN+rVV10": [2.43, 2.43, -8.5, -4.1, -1.0], "optB88-vdW": [2.15, 2.15, -5.5, -1.6, 1.1], "RPBE": [1.34, 1.34, 3.1, 5.5, 7.2], "log10_prefactor": 17.3}, {"step": "CHCN* + H* → CH2CN*", "rev-vdW-DF2": [-0.14, 1.13, 1.0, 3.1, 4.5], "r²SCAN+rVV10": [0.16, 1.38, -1.7, 0.8, 2.6], "optB88-vdW": [0.0, 1.22, 0.0, 2.3, 3.8], "RPBE": [-0.05, 1.33, -1.2, 1.3, 3.0], "bonds_at_the_saddle": "C–H 1.64 Å", "log10_prefactor": 13.0}, {"step": "CH2CN* → CN* + CH2*", "rev-vdW-DF2": [0.77, 1.57, -3.4, -0.6, 1.4], "r²SCAN+rVV10": [0.5, 1.45, -2.0, 0.5, 2.3], "optB88-vdW": [0.63, 1.5, -2.6, 0.1, 2.0], "RPBE": [0.73, 1.64, -4.1, -1.2, 0.9], "bonds_at_the_saddle": "C–C 1.92 Å", "log10_prefactor": 13.3}, {"step": "CN* + H* → HCN*", "rev-vdW-DF2": [0.39, 1.24, -0.4, 1.8, 3.4], "r²SCAN+rVV10": [0.53, 1.37, -1.8, 0.7, 2.4], "optB88-vdW": [0.48, 1.35, -1.6, 0.8, 2.6], "RPBE": [0.52, 1.38, -1.9, 0.6, 2.4], "bonds_at_the_saddle": "C–H 1.39 Å", "log10_prefactor": 12.7}, {"step": "HCN* → HCN(g)", "rev-vdW-DF2": [1.82, 1.82, -2.2, 1.1, 3.4], "r²SCAN+rVV10": [2.22, 2.22, -6.5, -2.4, 0.4], "optB88-vdW": [1.94, 1.94, -3.4, 0.0, 2.5], "RPBE": [1.29, 1.29, 3.5, 5.7, 7.3], "log10_prefactor": 17.1}, {"step": "CH2* + H* → CH3*", "rev-vdW-DF2": [-0.74, 0.8, 4.7, 6.2, 7.3], "r²SCAN+rVV10": [-0.5, 1.03, 2.3, 4.2, 5.6], "optB88-vdW": [-0.63, 0.86, 4.1, 5.7, 6.9], "RPBE": [-0.82, 0.87, 4.0, 5.7, 6.8], "bonds_at_the_saddle": "C–H 1.92 Å", "log10_prefactor": 13.3}, {"step": "CH3* + H* → CH4*", "rev-vdW-DF2": [0.18, 1.49, -3.7, -0.9, 1.1], "r²SCAN+rVV10": [0.5, 1.78, -6.8, -3.5, -1.1], "optB88-vdW": [0.34, 1.65, -5.4, -2.3, -0.1], "RPBE": [0.3, 1.73, -6.2, -3.0, -0.7], "bonds_at_the_saddle": "C–H 1.57 Å", "log10_prefactor": 12.2}, {"step": "CH4* → CH4(g)", "rev-vdW-DF2": [0.21, 0.21, 11.9, 12.1, 12.2], "r²SCAN+rVV10": [0.29, 0.29, 11.0, 11.4, 11.6], "optB88-vdW": [0.25, 0.25, 11.5, 11.8, 11.9], "RPBE": [-0.14, 0.0, 13.0, 13.1, 13.1], "log10_prefactor": 13.9}]}, {"dose": "(CH3)3CNH2", "sum": "Hf* + 9/2 (CH3)3CNH2(g) → HfN(s) + CH3C(CH2)CH3(g) + CHCN* + 5/2 HCN(g) + 19/2 CH4(g)", "steps": [{"step": "(CH3)3CNH2(g) → (CH3)3CNH2*", "times": "9/2", "rev-vdW-DF2": [-1.27, 0.0, 5.0, 4.9, 4.9], "r²SCAN+rVV10": [-1.45, 0.0, 5.0, 4.9, 4.9], "optB88-vdW": [-1.4, 0.0, 5.0, 4.9, 4.9], "RPBE": [-0.29, 0.0, 3.3, 3.0, 2.8]}, {"step": "(CH3)3CNH2* → (CH3)3CNH* + H*", "times": "7/2", "rev-vdW-DF2": [-0.41, 0.98, 3.6, 5.2, 6.3], "r²SCAN+rVV10": [-0.73, 0.95, 4.0, 5.4, 6.5], "optB88-vdW": [-0.58, 1.03, 3.1, 4.8, 5.9], "RPBE": [-0.6, 1.08, 2.6, 4.3, 5.5], "bonds_at_the_saddle": "N–H 1.47 Å", "log10_prefactor": 13.8}, {"step": "(CH3)3CNH2* → CH3C(CH3)CH3* + NH2*", "rev-vdW-DF2": [-0.75, 1.32, 1.0, 3.2, 4.7], "r²SCAN+rVV10": [-1.1, 1.2, 2.2, 4.2, 5.6], "optB88-vdW": [-0.92, 1.23, 1.9, 3.9, 5.4], "RPBE": [-0.69, 1.32, 0.9, 3.1, 4.7], "bonds_at_the_saddle": "C–N 2.26 Å", "log10_prefactor": 14.8}, {"step": "(CH3)3CNH* → CH3C(CH3)NH* + CH3*", "times": "7/2", "rev-vdW-DF2": [0.05, 1.37, -0.9, 1.6, 3.3], "r²SCAN+rVV10": [-0.26, 1.42, -1.5, 1.1, 2.9], "optB88-vdW": [-0.11, 1.35, -0.7, 1.7, 3.4], "RPBE": [0.03, 1.45, -1.8, 0.8, 2.6], "bonds_at_the_saddle": "C–C 2.26 Å", "log10_prefactor": 13.6}, {"step": "CH3C(CH3)CH3* → CH3C(CH2)CH3* + H*", "rev-vdW-DF2": [0.32, 1.36, 0.0, 2.3, 4.0], "r²SCAN+rVV10": [0.04, 1.48, -1.3, 1.3, 3.1], "optB88-vdW": [0.18, 1.35, 0.1, 2.4, 4.1], "RPBE": [0.25, 1.46, -1.1, 1.4, 3.2], "bonds_at_the_saddle": "C–H 1.79 Å", "log10_prefactor": 14.3}, {"step": "CH3C(CH2)CH3* → CH3C(CH2)CH3(g)", "rev-vdW-DF2": [0.9, 0.9, 7.3, 9.0, 10.1], "r²SCAN+rVV10": [1.37, 1.37, 2.3, 4.8, 6.6], "optB88-vdW": [1.1, 1.1, 5.1, 7.2, 8.6], "RPBE": [0.03, 0.03, 13.0, 13.1, 13.1], "log10_prefactor": 16.9}, {"step": "CH3C(CH3)NH* → CH3C(CH2)NH* + H*", "times": "7/2", "rev-vdW-DF2": [-0.44, 1.0, 4.1, 5.8, 7.0], "r²SCAN+rVV10": [-0.5, 1.19, 2.0, 4.1, 5.5], "optB88-vdW": [-0.48, 1.03, 3.7, 5.5, 6.8], "RPBE": [-0.5, 0.87, 5.5, 7.0, 8.0], "bonds_at_the_saddle": "C–H 1.59 Å", "log10_prefactor": 14.6}, {"step": "CH3C(CH2)NH* → CH2C(CH2)NH* + H*", "times": "7/2", "rev-vdW-DF2": [-0.09, 1.21, 1.1, 3.0, 4.4], "r²SCAN+rVV10": [-0.43, 1.15, 1.7, 3.5, 4.8], "optB88-vdW": [-0.24, 1.12, 2.0, 3.7, 5.0], "RPBE": [0.0, 1.28, 0.3, 2.4, 3.8], "bonds_at_the_saddle": "C–H 1.72 Å", "log10_prefactor": 13.6}, {"step": "CH2C(CH2)NH* → CH2C(CH2)N* + H*", "times": "7/2", "rev-vdW-DF2": [0.21, 1.51, -1.4, 1.1, 2.9], "r²SCAN+rVV10": [-0.06, 1.49, -1.2, 1.2, 3.0], "optB88-vdW": [0.06, 1.46, -0.9, 1.5, 3.2], "RPBE": [0.17, 1.62, -2.6, 0.1, 2.1], "bonds_at_the_saddle": "N–H 1.59 Å", "log10_prefactor": 14.4}, {"step": "CH2C(CH2)N* → CH2CN* + CH2*", "times": "7/2", "rev-vdW-DF2": [0.64, 1.44, -1.0, 1.6, 3.4], "r²SCAN+rVV10": [0.61, 1.51, -1.8, 1.0, 2.9], "optB88-vdW": [0.59, 1.41, -0.7, 1.9, 3.7], "RPBE": [0.4, 1.35, 0.0, 2.4, 4.1], "bonds_at_the_saddle": "C–C 2.28 Å", "log10_prefactor": 14.3}, {"step": "CH2CN* → CN* + CH2*", "times": "5/2", "values": "as above"}, {"step": "CH2CN* → CHCN* + H*", "rev-vdW-DF2": [0.14, 1.27, 1.0, 3.1, 4.6], "r²SCAN+rVV10": [-0.16, 1.22, 1.5, 3.5, 4.9], "optB88-vdW": [0.0, 1.21, 1.6, 3.6, 5.0], "RPBE": [0.05, 1.38, -0.2, 2.1, 3.7], "bonds_at_the_saddle": "C–H 1.64 Å", "log10_prefactor": 14.2}, {"step": "Hf* → Hf(s)", "reaction_energy_eV": {"rev-vdW-DF2": -2.29, "r²SCAN+rVV10": -2.27, "optB88-vdW": -2.17, "RPBE": -2.42}}, {"step": "CN* + H* → HCN*", "times": "5/2", "values": "as above"}, {"step": "HCN* → HCN(g)", "times": "5/2", "values": "as above"}, {"step": "CH2* + H* → CH3*", "times": "6", "values": "as above"}, {"step": "CH3* + H* → CH4*", "times": "19/2", "values": "as above"}, {"step": "CH4* → CH4(g)", "times": "19/2", "values": "as above"}, {"step": "NH2* → NH* + H*", "times": "2", "rev-vdW-DF2": [0.66, 1.87, -4.5, -1.3, 0.9], "r²SCAN+rVV10": [0.42, 1.88, -4.6, -1.5, 0.8], "optB88-vdW": [0.47, 1.81, -3.8, -0.8, 1.4], "RPBE": [0.33, 1.72, -2.9, 0.0, 2.0], "bonds_at_the_saddle": "N–H 1.61 Å", "log10_prefactor": 15.1}, {"step": "2 NH* → NH2* + N*", "rev-vdW-DF2": [0.31, 0.72, 5.0, 6.1, 6.9], "r²SCAN+rVV10": [0.36, 0.76, 4.6, 5.8, 6.7], "optB88-vdW": [0.39, 0.82, 3.9, 5.3, 6.2], "RPBE": [0.72, 1.11, 0.9, 2.7, 4.0], "bonds_at_the_saddle": "N–H 1.33 Å, N–H 1.31 Å", "log10_prefactor": 12.5}, {"step": "Hf(s) + N* → HfN(s)", "reaction_energy_eV": {"rev-vdW-DF2": -4.07, "r²SCAN+rVV10": -3.94, "optB88-vdW": -3.93, "RPBE": -3.53}}]}]}, "competing_reactions": {"fastest_steps_of_each_reactant_and_ligand": {"Hf(N(CH3)2)4*": [{"step": "Hf(N(CH3)2)4* → Hf(CH3NCH2)(N(CH3)2)3* + H*", "values": "as above"}, {"step": "Hf(N(CH3)2)4* → Hf(N(CH3)2)3* + N(CH3)2*", "rev-vdW-DF2": [-0.15, 0.64, 6.6, 7.8, 8.5], "r²SCAN+rVV10": [-0.3, 0.58, 7.3, 8.3, 9.0], "optB88-vdW": [-0.2, 0.63, 6.8, 7.9, 8.7], "RPBE": [-0.7, 0.6, 7.1, 8.1, 8.9], "bonds_at_the_saddle": "Hf–N 3.54 Å", "log10_prefactor": 13.4}, {"step": "Hf(N(CH3)2)4* + H* → Hf(N(CH3)2)3* + HN(CH3)2*", "note": "Its top is the highest of several saddles.", "rev-vdW-DF2": [0.29, 1.6, -5.5, -2.5, -0.4], "r²SCAN+rVV10": [0.42, 1.75, -7.1, -3.8, -1.5], "optB88-vdW": [0.4, 1.76, -7.2, -3.9, -1.5], "RPBE": [-0.02, 1.73, -6.9, -3.6, -1.3], "bonds_at_the_saddle": "Hf–N 2.26 Å, N–H 1.25 Å", "log10_prefactor": 11.6}, {"step": "Hf(N(CH3)2)4* → Hf(N(CH3)2)4(g)", "rev-vdW-DF2": [3.17, 3.17, -9.9, -4.2, -0.2], "r²SCAN+rVV10": [3.81, 3.81, -16.7, -9.8, -5.0], "optB88-vdW": [3.47, 3.47, -13.1, -6.8, -2.4], "RPBE": [0.12, 0.12, 13.0, 13.1, 13.1], "log10_prefactor": 23.7}], "(CH3)3CNH2*": [{"step": "(CH3)3CNH2* → (CH3)3CNH2(g)", "rev-vdW-DF2": [1.27, 1.27, 4.2, 6.4, 7.9], "r²SCAN+rVV10": [1.45, 1.45, 2.3, 4.8, 6.5], "optB88-vdW": [1.4, 1.4, 2.9, 5.3, 6.9], "RPBE": [0.29, 0.29, 13.0, 13.1, 13.1], "log10_prefactor": 17.6}, {"step": "(CH3)3CNH2* → (CH3)3CNH* + H*", "values": "as above"}, {"step": "(CH3)3CNH2* → CH3C(CH3)CH3* + NH2*", "values": "as above"}], "N(CH3)2*": [{"step": "N(CH3)2* → CH3NCH2* + H*", "values": "as above"}]}, "the_precursor_alone": {"about": "One dose and purge of the precursor on the clean face at 400 °C, in rev-vdW-DF2's simulation.", "gases_given_off_less_taken_up_per_nm2": {"H2(g)": 13, "CH3NCH2(g)": 5.4, "HCN(g)": 3.4, "Hf(N(CH3)2)4(g)": -3.2, "C2H4(g)": 2.6, "CH3(g)": 0.58, "C2H2(g)": 0.07}, "left_on_each_nm2": {"CN*": 2.7, "Hf*": 2.5, "Hf(CH3NCH2)(N(CH3)2)*": 0.58, "CH3*": 0.11}, "one_of_its_routes": "Hf(N(CH3)2)4(g) → Hf(CH3NCH2)(N(CH3)2)* + 2 CH3NCH2(g) + 3/2 H2(g)", "steps": [{"step": "Hf(N(CH3)2)4(g) → Hf(N(CH3)2)4*", "values": "as above"}, {"step": "Hf(N(CH3)2)4* → Hf(CH3NCH2)(N(CH3)2)3* + H*", "values": "as above"}, {"step": "Hf(CH3NCH2)(N(CH3)2)3* → Hf(N(CH3)2)3* + CH3NCH2*", "values": "as above"}, {"step": "Hf(N(CH3)2)3* → Hf(N(CH3)2)2* + N(CH3)2*", "values": "as above"}, {"step": "Hf(N(CH3)2)2* → Hf(CH3NCH2)(N(CH3)2)* + H*", "values": "as above"}, {"step": "N(CH3)2* → CH3NCH2* + H*", "values": "as above"}, {"step": "CH3NCH2* → CH3NCH2(g)", "times": "2", "values": "as above"}, {"step": "2 H* → H2*", "times": "3/2", "rev-vdW-DF2": [0.57, 1.15, 0.9, 3.0, 4.5], "r²SCAN+rVV10": [0.92, 1.37, -1.5, 1.1, 2.9], "optB88-vdW": [0.73, 1.28, -0.5, 1.8, 3.5], "RPBE": [0.76, 1.35, -1.2, 1.3, 3.0], "bonds_at_the_saddle": "H–H 1.17 Å", "log10_prefactor": 13.1}, {"step": "H2* → H2(g)", "times": "3/2", "rev-vdW-DF2": [0.15, 0.15, 12.4, 12.5, 12.6], "r²SCAN+rVV10": [0.22, 0.22, 11.7, 11.9, 12.1], "optB88-vdW": [0.16, 0.16, 12.3, 12.5, 12.5], "RPBE": [-0.05, 0.0, 13.0, 13.1, 13.1], "log10_prefactor": 13.9}]}, "by_thermodynamics": {"about": "Each reactant's most favourable overall reaction by itself or with the film, whatever its rate, among the calculated solids and this network's gases, by rev-vdW-DF2's free energy at 300 °C.", "Hf(N(CH3)2)4": {"reaction": "8 HfN(s) + Hf(N(CH3)2)4(g) → 3 Hf3N4(s) + 2 C(s) + 6 CH4(g)", "electronic energy, and free energy at 200, 300 and 400 °C with each gas at 1 bar, in eV": {"rev-vdW-DF2": [-6.84, -9.88, -10.42, -10.93], "r²SCAN+rVV10": [-8.28, -11.33, -11.86, -12.38], "optB88-vdW": [-7.22, -10.26, -10.79, -11.31], "RPBE": [-5.76, -8.8, -9.34, -9.85]}, "agreement": "The functionals agree on the sign at 300 °C, where they differ by up to 2.52 eV, or 24% of its mean size."}, "(CH3)3CNH2": {"reaction": "3 HfN(s) + (CH3)3CNH2(g) → Hf3N4(s) + 5/4 C(s) + 11/4 CH4(g)", "electronic energy, and free energy at 200, 300 and 400 °C with each gas at 1 bar, in eV": {"rev-vdW-DF2": [-1.44, -2.64, -2.84, -3.03], "r²SCAN+rVV10": [-1.83, -3.02, -3.22, -3.42], "optB88-vdW": [-1.67, -2.86, -3.06, -3.26], "RPBE": [-1.28, -2.48, -2.68, -2.87]}, "agreement": "The functionals agree on the sign at 300 °C, where they differ by up to 0.54 eV, or 18% of its mean size."}}, "decomposition_in_the_gas": {"method": "Single points in Gaussian bases in our DFT code, on PBE0-D3(BJ) structures, for the single steps that a search with the learned potential OrbMol-v2 found likeliest. Saddles have transition-state theory's rates, and bonds that break without one a ceiling, from rejoining at every collision. The rates are for 10 Pa of the vapour in 100 Pa of N2, and are forward ones alone, so less is lost where the products rejoin. Surfaces, chains and routes of several steps aren't counted, and can be far faster. Against 5 measured rates of silanes' and aluminium alkyls' eliminations at high pressure, the rates were off by a mean factor of 18.1 in ωB97M-V, 19.8 in PBE0-D3(BJ) and 86.0 in r²SCAN-D4. As free-energy barriers, in ωB97M-V, 8 differences between them of over 0.2 eV (0.68 on average) were 29% off, and 100% had the right sign. So ωB97M-V missed our pass mark (tenfold, with differences under 50% off and 85% right in sign). No transition metal's rate was checked, nor the slowing at low pressure. These rates aren't in the simulation.", "Hf(N(CH3)2)4": {"fastest_at_400_°C": "Hf(N(CH3)2)4 → HfH(N(CH3)2)3 + CH3NCH2", "log10 of the calculated channels' forward rate per second at 200, 300 and 400 °C": {"ωB97M-V": [-6.4, -2.9, -0.3], "PBE0-D3(BJ)": [-7.8, -3.7, -0.5], "r²SCAN-D4": [-6.8, -3.3, -0.6], "ωB97M(2)": [-6.7, -3.2, -0.6]}}, "(CH3)3CNH2": {"fastest_at_400_°C": "(CH3)3CNH2 → CH3C(CH3)NH2 + CH3", "log10 of a ceiling on the calculated channels' forward rate per second at 200, 300 and 400 °C": {"ωB97M-V": [-17.9, -11.6, -7.0], "PBE0-D3(BJ)": [-16.1, -9.9, -5.6], "r²SCAN-D4": [-13.8, -7.9, -3.9], "ωB97M(2)": [-18.6, -12.3, -7.6], "CCSD(T)": [-18.3, -11.8, -7.1]}}}}, "simulated_growth": {"about": "Simulated every 25 °C. Growth is the metal's atoms a nm² in the last cycle, and counts from 0.15. It's unlimited, as in chemical vapour deposition, if it's over 30 or if a dose of the precursor by itself still deposits over a quarter as much after 200 to 1,900 s of it, on the shared steps, which lack any traps or routes that this cycle's add. That deposit may then still be changing, by tenfold or more. What one reactant deposits otherwise is named at about that share, and etching is a net loss of the metal. Such rates assume an endless supply of gas. Self-limited growth needn't be saturated, since the cycle may clear the residues that stop a reactant by itself. A window is where growth is self-limited, the metal's share of the deposit is within 9 at.% of the film's, the precursor doesn't go on depositing with its residues, and no foreign solid is named. One is named only if it's favoured at the end of every dose (in unlimited growth, of the precursor's), among the elements and the incomplete set of compounds, nearly all binary, that were calculated. The face also has to hold over one atom a nm² of each of its foreign elements, even if only in whole ligands, so a solid may be favoured within a window too. Of several, the one that gains most for each of its atoms is named, though another may be more stable. Here a deposit with over 7 N for 6 Hf is off the film's composition too, since Hf3N4 would otherwise count as HfN. All four functionals put every checked deposition from a halide, a carbonyl or RuO4 too far uphill, by about half of its enthalpy's mean size, so a lack of growth, or etching, may be false even where they agree.", "doubt": "On a nitride the model has only some of the states through which a real cycle may run, and the metal has to lose its halogens and organic ligands before it joins the film. That can decide the outcome, so a lack of growth may be false. In rev-vdW-DF2 a deposit of another composition grows at 600 to 650 °C, which doesn't count as the film. At 600 °C the solids gain 0.13 N for each Hf. What the precursor deposits by itself may be the film, or a solid that would soon cover the face, though it grows at this face's rates. The precursor's carbon has no sink in the model's main runs, so any that stays shuts the face, and limits the growth by assumption. A lack of deposition by the precursor alone, or a window's upper end, is therefore no sign that it's stable. In the other limit, if its carbon can also become graphite with no barrier, which may be too easy, the precursor alone first goes on depositing at 350 °C in rev-vdW-DF2. Only bare C atoms and chains become graphite, so any other fragments can jam the face, and delay that by over 100 K.", "rev-vdW-DF2": {"outcomes": {"50 to 75 °C": "no growth of HfN", "100 to 150 °C": "no growth of HfN, with solid C favoured", "175 °C": "no growth of HfN, with solid HfC favoured", "200 to 575 °C": "no growth of HfN, with solid C favoured", "600 to 650 °C": "unlimited growth, off the film's composition, with solid HfC favoured"}, "°C": [100, 150, 200, 250, 300, 350, 400], "Hf in a cycle": [0, 0, 0, 0, 0, 0, 0], "N in a cycle": [0, 0, 0, 0, 0, 0, 0], "Hf from the precursor alone, with no sink for its carbon": [0, 0, 0, 0, 0, 0.32, 2.5], "Hf from the precursor alone, if its residues can form solids, and its carbon graphite, with no barrier": [0, 0, 0, 0, 0, 0.32, 2.5], "still_changing_in_the_last_cycle": "575 °C", "C left in broken ligands by its first dose": [2.9, 2.9, 3.2, 4.5, 4.4, 4.5, 4.1], "at_400_°C_where_the_cycles_give_no_growth": {"left_on_each_nm2": {"CHCN*": 4.9, "Hf*": 2.5}, "most_limiting_step": "(CH3)3CNH2* → CH3C(CH3)CH3* + NH2*, in the dose and purge of (CH3)3CNH2. Its barrier on the bare face is 1.32 eV. Made ten times faster both ways, it raises the growth a few cycles later from 1e-05 to 6e-05, the most of 7 tried that pile up no residue. Over the last 20 of 200 more cycles the mean growth is 7.7e-05 with that haste, and 7.6e-06 without."}}, "r²SCAN+rVV10": {"outcomes": {"50 to 100 °C": "no growth of HfN", "125 °C": "no growth of HfN, with solid C favoured", "150 to 175 °C": "no growth of HfN, with solid HfC favoured", "200 to 650 °C": "no growth of HfN, with solid C favoured"}, "°C": [100, 150, 200, 250, 300, 350, 400], "Hf in a cycle": [0, 0, 0, 0, 0, 0, 0], "N in a cycle": [0, 0, 0, 0, 0, 0, 0], "Hf from the precursor alone, with no sink for its carbon": [0, 0, 0, 0, 0, 0.086, 0.82], "Hf from the precursor alone, if its residues can form solids, and its carbon graphite, with no barrier": [0, 0, 0, 0, 0, 0.086, 0.82], "still_changing_in_the_last_cycle": "625 °C", "C left in broken ligands by its first dose": [2.9, 2.9, 3.0, 5.5, 4.8, 4.8, 4.6], "at_400_°C_where_the_cycles_give_no_growth": {"left_on_each_nm2": {"CHCN*": 4.9, "Hf*": 1.3}, "most_limiting_step": "The face is still slowly filling with C, of which the doses remove less than they bring."}}, "optB88-vdW": {"outcomes": {"50 to 75 °C": "no growth of HfN", "100 to 600 °C": "no growth of HfN, with solid C favoured", "625 °C": "unlimited growth, with solid C favoured", "650 °C": "unlimited growth, with solid HfC favoured"}, "°C": [100, 150, 200, 250, 300, 350, 400], "Hf in a cycle": [0, 0, 0, 0, 0, 0, 0], "N in a cycle": [0, 0, 0, 0, 0, 0, 0], "Hf from the precursor alone, with no sink for its carbon": [0, 0, 0, 0, 0.086, 1.0, 5.4], "Hf from the precursor alone, if its residues can form solids, and its carbon graphite, with no barrier": [0, 0, 0, 0, 0.086, 1.0, 5.4], "C left in broken ligands by its first dose": [2.9, 2.9, 3.4, 4.6, 4.5, 4.5, 4.2], "at_400_°C_where_the_cycles_give_no_growth": {"left_on_each_nm2": {"CHCN*": 4.9, "Hf*": 3.3}, "most_limiting_step": "(CH3)3CNH2* → CH3C(CH3)CH3* + NH2*, in the dose and purge of (CH3)3CNH2. Its barrier on the bare face is 1.23 eV. Made ten times faster both ways, it raises the growth a few cycles later from 6e-05 to 0.00051, the most of 4 tried that pile up no residue. Over the last 20 of 200 more cycles the mean growth is 0.00028 with that haste, and 2.1e-05 without."}}, "RPBE": {"outcomes": {"50 to 650 °C": "no growth of HfN"}, "°C": [100, 150, 200, 250, 300, 350, 400], "Hf in a cycle": [0, 0, 0, 0, 0, 0, 0], "N in a cycle": [0, 0, 0, 0, 0, 0, 0], "Hf from the precursor alone, with no sink for its carbon": [0, 0, 0, 0, 0, 0, 0], "Hf from the precursor alone, if its residues can form solids, and its carbon graphite, with no barrier": [0, 0, 0, 0, 0, 0, 0], "C left in broken ligands by its first dose": [0, 0, 0, 0, 0, 0, 0], "at_400_°C_where_the_cycles_give_no_growth": {"left_on_each_nm2": {}, "most_limiting_step": "None was confirmed. Making Hf(CH3NCH2)(N(CH3)2)* → Hf(N(CH3)2)* + CH3NCH2* ten times faster both ways raises the growth a few cycles later from 1.1e-08 to 9.2e-08, the most of 64 tried that pile up no residue, but that gain fades. Over the last 20 of 200 more cycles the mean growth is 1.9e-08 with that haste, and 1.8e-08 without. No other step was followed so long."}}, "rev-vdW-DF2, if every adsorbate crowds every other": {"50 to 125 °C": "no growth of HfN", "150 to 225 °C": "no growth of HfN, with solid C favoured", "250 to 275 °C": "no growth of HfN, with solid HfC favoured", "300 °C": "no growth of HfN, with solid C favoured", "325 to 375 °C": "no growth of HfN, with solid HfC favoured", "400 °C": "no growth of HfN, with solid C favoured", "425 to 525 °C": "unlimited growth, off the film's composition, with solid C favoured", "550 to 650 °C": "unlimited growth, off the film's composition, with solid HfC favoured"}}, "one_simulated_cycle": {"about": "Cycle 100 of rev-vdW-DF2's simulation at 400 °C, on each nm². Only the largest amounts are given.", "doses": [{"dose": "Hf(N(CH3)2)4", "gases_given_off_less_taken_up": {}, "left_after_its_purge": {"CHCN*": 4.9, "Hf*": 2.5}, "change_in_solids": {}}, {"dose": "(CH3)3CNH2", "gases_given_off_less_taken_up": {}, "left_after_its_purge": {"CHCN*": 4.9, "Hf*": 2.5}, "change_in_solids": {}}]}, "simulated_window_up_to_400_°C": {"rev-vdW-DF2": "none", "r²SCAN+rVV10": "none", "optB88-vdW": "none", "RPBE": "none", "agreement": "No functional has one.", "rev-vdW-DF2, if every adsorbate crowds every other": "none", "rev-vdW-DF2, if the steps whose tops weren't found have no barrier": "none"}}